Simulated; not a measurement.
{"title": "TiCl₄ leaving (*Cl)₂(*O)TiCl₂, on bare anatase TiO₂(001) (after 4 HCl)", "sort": "desorption of a product", "process": "chemical etching, by neutral molecules or atoms in a vacuum, with no ions, light or solvent", "equation": "(*Cl)₂(*O)TiCl₂ → the surface without it + TiCl₄(g)", "notation": "A star marks an atom that is bound to the rest of the solid, a dot a dangling bond, and (g) one molecule or atom in the gas.", "surface": "bare anatase TiO₂(001). The surface had already been through *Ti + *O + HCl(g) → *Ti–Cl + *O–H. Then came *TiCl + *O + HCl(g) → *TiCl–Cl + *O–H. Then came *TiCl₂ + *O + HCl(g) → *TiCl₂–Cl + *O–H. Then came *TiCl₃ + *O + HCl(g) → *TiCl₃–Cl + *O–H. Each earlier step gave the lowest such product that a search found, whatever its barrier. A freer search of one of those steps ended with another bond broken, and the search for this step didn't start from that form, whatever its energy.", "series": [{"series": "A surface atom desorbs with its end groups (the earlier steps: 4 × HCl on one cation; what leaves with it: Cl₄)", "what_changes": "the surface and its site", "here": "bare anatase TiO₂(001); Ti"}, {"series": "A surface atom desorbs with its end groups (the surface: bare anatase TiO₂(001); the earlier steps: 4 × HX on one Ti; what leaves with it: X₄; the atom: Ti)", "what_changes": "the halogen X", "here": "Cl"}], "method": {"slab": "The slab was cut from the bulk crystal, with 4 trilayers, of which the lowest 2 are held. Its back is bare and relaxed. For this record DFT relaxed all but the 54 held atoms of the slab's 116 (Ti₃₆H₄O₇₂Cl₄), in a periodic cell of 11.33 by 11.33 Å at 90° (1.28 nm²) that is 25 Å high.", "dft": "Plane-wave PAW DFT, with a cutoff of 540 eV (around which the plane waves fade out), a 2×2 mesh of k-points shifted from Γ by 0.5 and 0.5 of a step, Gaussian smearing of 0.01 eV and a dipole correction. Each gas is one molecule in a box, at the same cutoff. Structures were converged on r²SCAN+rVV10's own forces, to 0.03 eV/Å unless a doubt says otherwise, by our optimiser, in which a learned potential only chooses the next point. Each energy is then a single point with a search for lower electronic states, magnetic ones included. The values in HSE06-D3(BJ), rev-vdW-DF2, RPBE and ωB97M-V are such single points on r²SCAN+rVV10's structures, and not those methods' own minima or saddles. RPBE has no dispersion term, so can put a state that dispersion binds, as it does a large adsorbed molecule, far too high.", "search": "Paths were searched with the potential PET-MAD (PET-MAD-S 1.6, learned from r²SCAN without spin), with D3(BJ) added. From 1 choice of reacting atoms it relaxed 104 poses with the bonds half made, tried to climb from 14 of them to saddles, and drove the bonds from 10 other starts, and found 4 paths, repeats included. 5 of the lowest paths were then tried in DFT. The record gives the lowest, preferring those without side reactions. Each saddle has a negative curvature in DFT, and was followed down on both sides. A lower path, or another reaction altogether, may exist. Beside those counts, a second search from 27 new starts, with another learned potential, offered DFT two further paths. The path that is given came from it. The lowest product was also sought by a second search, from new starts.", "zero_point_terms": "They are harmonic, from the vibrations of 20 atoms at and around the reacting bonds, with all the others held.", "warnings": "The optimiser's points go through the program's interface for dynamics, which can warn of a trajectory's energy whenever the search jumps to an unrelated structure. A real change of electronic state at a given structure shows against its single point, and is then listed as a doubt."}, "known_errors": ["This sort of step hasn't been checked against measurements. Where 17 saddles from the same search were set against experiments, mostly for small molecules on silicon and metals, r²SCAN+rVV10's energy from the gas was off by 0.38 eV on average (70% of their mean size), and too low in 16.", "In a random 44 steps with a whole barrier, a harder search from another seed moved that by a mean 0.04 eV (3%), and lowered no highest saddle by over 0.05 eV, but in two it found only a barrier 0.3 or 0.5 eV (5 or 48%) higher. Of eight with a partial or stray path, it lowered one by 1.05 eV (75% of those barriers' mean). Of 11 with no barrier, it gave a saddle in one. ", "Energies are electronic ones, extrapolated to no smearing, with no zero-point, thermal or entropy terms and no spin–orbit coupling. They hold for this slab and coverage, and the slab's size wasn't varied for this case.", "A surface that earlier steps prepared may not be in its lowest form. "], "doubts": ["This slab is the plain cut, which leaves out any reconstruction of the real clean face. An adsorbate can open its strained Ti–O–Ti bridges.", "Some of these results are doubtful; see the notes after them."], "reacting_bonds": {"mechanism_searched": "The reacting Ti atom and its Cl₄ are drawn away from every atom that holds them. They may rest on others before they desorb.", "site_and_mechanism": "directly", "bonds_to_break": ["Ti91–O100", "Cl109–Ti97", "Cl113–Ti99"]}, "outcome": "Three saddles were found on the path. The step's largest rise is from the surface before the step to the products apart. The group first moves to another site (Ti91–O106 and Ti97–Cl115 formed), so the saddles are those of that move, and not of its leaving.", "values": [{"quantity": "barrier, for a move to another site", "definition": "The energy of saddle 3 less that of the surface before the step. It's the path's largest rise from a minimum to a later saddle. The path itself starts 0.09 eV above the latter, and no barrier between those two was calculated.", "eV": {"r²SCAN+rVV10": 1.23, "HSE06-D3(BJ)": 1.25, "rev-vdW-DF2": 1.06, "RPBE": 0.92, "ωB97M-V": 1.26}, "agreement": "The slab's 4 methods with dispersion span 0.20 eV, or 16% of r²SCAN+rVV10's value.", "zero_point_term_to_add_eV": {"r²SCAN+rVV10": 0.0}}, {"quantity": "reverse barrier, for a move to another site", "definition": "The energy of saddle 3 less that of the path's end. It's the largest such rise on the way back from the path's end.", "eV": {"r²SCAN+rVV10": 0.13, "HSE06-D3(BJ)": 0.15, "rev-vdW-DF2": 0.13, "RPBE": 0.25, "ωB97M-V": 0.16}, "agreement": "The slab's 4 methods with dispersion span 0.03 eV, or 23% of r²SCAN+rVV10's value.", "zero_point_term_to_add_eV": {"r²SCAN+rVV10": -0.01}}, {"quantity": "largest rise", "definition": "Each method's own largest rise from one state to a later one, between the reactants and the products, among the states that it calculated. In r²SCAN+rVV10 it's from the surface before the step to the products apart.", "eV": {"r²SCAN+rVV10": 2.05, "HSE06-D3(BJ)": 2.31, "rev-vdW-DF2": 1.64, "RPBE": 0.92, "ωB97M-V": 2.13}, "agreement": "The slab's 4 methods with dispersion span 0.67 eV, or 33% of r²SCAN+rVV10's value.", "zero_point_term_to_add_eV": {"r²SCAN+rVV10": -0.02}}, {"quantity": "reaction energy", "definition": "The energy of the products apart less that of the surface before the step. It's negative where the step releases energy. The surface after is the lowest of 4 relaxed forms.", "eV": {"r²SCAN+rVV10": 2.05, "HSE06-D3(BJ)": 2.31, "rev-vdW-DF2": 1.64, "RPBE": 0.33, "ωB97M-V": 2.13}, "agreement": "The slab's 4 methods with dispersion agree on the sign, and span 0.67 eV, or 33% of r²SCAN+rVV10's value. RPBE, without dispersion, has the same sign as r²SCAN+rVV10.", "zero_point_term_to_add_eV": {"r²SCAN+rVV10": -0.02}}, {"quantity": "reaction energy before anything leaves, for a move to another site", "definition": "The energy of the path's end less that of the surface before the step.", "eV": {"r²SCAN+rVV10": 1.1, "HSE06-D3(BJ)": 1.1, "rev-vdW-DF2": 0.93, "RPBE": 0.67, "ωB97M-V": 1.1}, "agreement": "The slab's 4 methods with dispersion agree on the sign, and span 0.17 eV, or 15% of r²SCAN+rVV10's value. RPBE, without dispersion, has the same sign as r²SCAN+rVV10.", "zero_point_term_to_add_eV": {"r²SCAN+rVV10": 0.0}}, {"quantity": "desorption energy of what leaves", "definition": "The energy of the products apart less that of the path's end. It includes the surface's relaxation afterwards, and no barrier to it was searched for.", "eV": {"r²SCAN+rVV10": 0.95, "HSE06-D3(BJ)": 1.21, "rev-vdW-DF2": 0.71, "RPBE": -0.34, "ωB97M-V": 1.02}, "agreement": "The slab's 4 methods with dispersion agree on the sign, and span 0.50 eV, or 53% of r²SCAN+rVV10's value. RPBE, without dispersion, has the opposite sign to r²SCAN+rVV10.", "zero_point_term_to_add_eV": {"r²SCAN+rVV10": -0.03}}], "states": {"about": "All of these are r²SCAN+rVV10's, unless a key names another method. An atom's number is its place in the cell, and a bonded neighbour is any atom within about 1.3 times the sum of the covalent radii, which at a saddle can be a mere contact. Energies count from the surface before the step, with any arriving gas far away. An imaginary wavenumber is from DFT's curvature along a direction that the optimiser's model gave, so its size is a lower limit. Stiff vibrations are the harmonic ones above 1300 cm⁻¹, of the atoms around the reacting bonds alone. A slab's gap and edges are those of the whole thin slab at its k-points, surface states and underside included, so they aren't the material's own. Those points omit Γ, so they can overstate even the slab's gap, and serve only to compare states. Where a molecule has no bound empty level, its LUMO is a state of its box. The dipole is the whole cell's, and is positive where its positive end is on top.", "in_order": [{"state": "the surface before the step", "is": "a minimum", "energy_eV": 0.0, "lengths_Å": {"Ti91–O100": 1.74, "Cl109–Ti97": 2.57, "Cl113–Ti99": 2.59}, "stiff_vibrations_per_cm": [3622, 3678], "bonded_neighbours_Å": {"Ti91": "O100 1.74, Cl111 2.18, Cl113 2.39, Cl115 2.40, Cl109 2.42", "Ti97": "O107 1.81, O85 1.89, O79 1.93, O88 1.97, O106 2.15, Cl109 2.57", "Ti99": "O108 1.82, O90 1.91, O87 1.96, O81 1.97, O106 2.09, Cl113 2.59", "O100": "Ti91 1.74, Ti93 1.87", "Cl109": "Ti91 2.42, Ti97 2.57", "Cl113": "Ti91 2.39, Ti99 2.59"}, "bader_charges_e": {"Ti91": 2.14, "Ti97": 2.33, "Ti99": 2.33, "O100": -1.06, "Cl109": -0.64, "Cl113": -0.62}, "gap_eV": {"r²SCAN+rVV10": 2.62, "HSE06-D3(BJ)": 3.77}, "band_edges_from_the_vacuum_eV": {"r²SCAN+rVV10": {"highest_filled": -7.6, "lowest_empty": -4.97}, "HSE06-D3(BJ)": {"highest_filled": -8.33, "lowest_empty": -4.56}}, "dipole_e_Å": -0.53, "angles_deg": {"Ti91–O100–Ti93": 152}}, {"state": "the path's start", "is": "a minimum", "energy_eV": 0.09, "lengths_Å": {"Ti91–O100": 1.76, "Cl109–Ti97": 2.51, "Cl113–Ti99": 2.5}, "other_bonds_since_the_reactants": "Ti91–O106 formed"}, {"state": "saddle 1", "is": "a saddle", "energy_eV": 0.37, "lengths_Å": {"Ti91–O100": 1.82, "Cl109–Ti97": 3.59, "Cl113–Ti99": 2.44}, "imaginary_wavenumber_per_cm": 39, "stiff_vibrations_per_cm": [3474, 3686], "bonded_neighbours_Å": {"Ti91": "O100 1.82, O106 2.39, Cl111 2.19, Cl109 2.31, Cl115 2.42, Cl113 2.53", "Ti97": "O107 1.82, O79 1.87, O85 1.88, O106 1.95, O88 1.97", "Ti99": "O108 1.73, O90 1.90, O87 1.92, O81 2.01, Cl113 2.44", "O100": "Ti91 1.82, Ti93 1.82", "Cl109": "Ti91 2.31", "Cl113": "Ti99 2.44, Ti91 2.53"}, "bader_charges_e": {"Ti91": 2.17, "Ti97": 2.33, "Ti99": 2.27, "O100": -1.08, "Cl109": -0.61, "Cl113": -0.62}, "gap_eV": {"r²SCAN+rVV10": 2.54, "HSE06-D3(BJ)": 3.56}, "dipole_e_Å": -0.81, "other_bonds_since_the_reactants": "Ti91–O106 formed, and Ti99–O106 parted"}, {"state": "intermediate 1", "is": "a minimum", "energy_eV": 0.33, "lengths_Å": {"Ti91–O100": 1.83, "Cl109–Ti97": 4.42, "Cl113–Ti99": 2.39}, "other_bonds_since_the_reactants": "Ti91–O106 formed, and Ti99–O106 parted"}, {"state": "saddle 2", "is": "a saddle", "energy_eV": 1.16, "lengths_Å": {"Ti91–O100": 3.05, "Cl109–Ti97": 4.89, "Cl113–Ti99": 2.45}, "imaginary_wavenumber_per_cm": 56, "stiff_vibrations_per_cm": [2969, 3717], "bonded_neighbours_Å": {"Ti91": "O106 2.05, Cl109 2.17, Cl111 2.20, Cl115 2.22, Cl113 2.48", "Ti97": "O107 1.77, O85 1.87, O79 1.90, O88 1.96, O106 1.98", "Ti99": "O108 1.74, O90 1.88, O87 1.90, O81 1.96, Cl113 2.45", "O100": "Ti93 1.71", "Cl109": "Ti91 2.17", "Cl113": "Ti99 2.45, Ti91 2.48"}, "bader_charges_e": {"Ti91": 2.12, "Ti97": 2.32, "Ti99": 2.26, "O100": -1.09, "Cl109": -0.47, "Cl113": -0.64}, "gap_eV": {"r²SCAN+rVV10": 2.63, "HSE06-D3(BJ)": 3.78}, "dipole_e_Å": -0.54, "other_bonds_since_the_reactants": "Ti91–O106 formed, and Ti99–O106 parted"}, {"state": "intermediate 2", "is": "a minimum", "energy_eV": 1.12, "lengths_Å": {"Ti91–O100": 3.7, "Cl109–Ti97": 5.05, "Cl113–Ti99": 2.47}, "other_bonds_since_the_reactants": "Ti91–O106 formed, and Ti99–O106 parted"}, {"state": "saddle 3", "is": "a saddle", "energy_eV": 1.23, "lengths_Å": {"Ti91–O100": 4.41, "Cl109–Ti97": 5.27, "Cl113–Ti99": 2.91}, "imaginary_wavenumber_per_cm": 26, "stiff_vibrations_per_cm": [3067, 3508], "bonded_neighbours_Å": {"Ti91": "O106 2.03, Cl111 2.16, Cl109 2.20, Cl113 2.27, Cl115 2.35", "Ti97": "O107 1.77, O85 1.87, O79 1.90, O88 1.96, O106 2.45, Cl115 2.55", "Ti99": "O108 1.76, O90 1.88, O81 1.90, O87 1.92, O106 2.24, Cl113 2.91", "O100": "Ti93 1.70", "Cl109": "Ti91 2.20", "Cl113": "Ti91 2.27, Ti99 2.91"}, "bader_charges_e": {"Ti91": 2.09, "Ti97": 2.3, "Ti99": 2.29, "O100": -1.06, "Cl109": -0.5, "Cl113": -0.57}, "gap_eV": {"r²SCAN+rVV10": 2.48, "HSE06-D3(BJ)": 3.65}, "dipole_e_Å": -0.43, "other_bonds_since_the_reactants": "Ti91–O106 and Ti97–Cl115 formed"}, {"state": "the path's end", "is": "a minimum", "energy_eV": 1.1, "lengths_Å": {"Ti91–O100": 4.53, "Cl109–Ti97": 5.56, "Cl113–Ti99": 3.95}, "stiff_vibrations_per_cm": [3081, 3563], "bonded_neighbours_Å": {"Ti91": "O106 2.05, Cl111 2.20, Cl113 2.20, Cl109 2.20, Cl115 2.36", "Ti97": "O107 1.75, O85 1.86, O79 1.90, O88 1.95, Cl115 2.54", "Ti99": "O108 1.77, O90 1.88, O81 1.91, O87 1.94, O106 2.04", "O100": "Ti93 1.70", "Cl109": "Ti91 2.20", "Cl113": "Ti91 2.20"}, "bader_charges_e": {"Ti91": 2.1, "Ti97": 2.29, "Ti99": 2.31, "O100": -1.06, "Cl109": -0.5, "Cl113": -0.52}, "gap_eV": {"r²SCAN+rVV10": 2.58, "HSE06-D3(BJ)": 3.76}, "dipole_e_Å": -0.52, "other_bonds_since_the_reactants": "Ti91–O106 and Ti97–Cl115 formed, and Ti97–O106 parted"}, {"state": "the surface after the step", "is": "a minimum", "stiff_vibrations_per_cm": [3586, 3680], "bonded_neighbours_Å": {"Ti97": "O88 1.81, O79 1.86, O107 1.88, O85 1.98, O106 2.15", "Ti99": "O108 1.77, O81 1.89, O90 1.91, O87 1.92, O106 2.20", "O100": "H116 0.98, Ti93 1.85"}, "bader_charges_e": {"Ti97": 2.29, "Ti99": 2.3, "O100": -1.19}, "gap_eV": {"r²SCAN+rVV10": 2.62, "HSE06-D3(BJ)": 3.77}, "band_edges_from_the_vacuum_eV": {"r²SCAN+rVV10": {"highest_filled": -7.02, "lowest_empty": -4.39}, "HSE06-D3(BJ)": {"highest_filled": -7.72, "lowest_empty": -3.95}}, "dipole_e_Å": -0.12, "other_bonds_since_the_reactants": "O100–H116 formed, and O88–H116 parted"}, {"state": "the leaving gas", "is": "a molecule of TiCl₄", "bonded_neighbours_Å": {"Ti91": "Cl115 2.17, Cl111 2.17, Cl113 2.17, Cl109 2.17", "Cl109": "Ti91 2.17", "Cl113": "Ti91 2.17"}, "bader_charges_e": {"Ti91": 2.03, "Cl109": -0.51, "Cl113": -0.51}, "homo_lumo_gap_eV": {"r²SCAN+rVV10": 4.07, "HSE06-D3(BJ)": 5.11}}]}, "structures": {"about": "Positions in Å of the reacting groups and the atoms that hold them, with the vacuum along +z. The minima and saddles are r²SCAN+rVV10's. The slab is periodic in its plane, so two bonded atoms may be printed a cell apart.", "the path's start": "O79 7.56 1.94 11.75; O81 7.52 -2.05 11.67; O85 5.72 1.86 13.36; O87 5.70 -1.80 13.30; O88 9.45 2.02 13.24; O90 9.40 -2.11 13.17; Ti91 9.45 0.03 15.77; Ti93 11.29 -2.05 13.63; Ti97 7.54 2.19 13.68; Ti99 7.55 -2.19 13.66; O100 10.73 -0.83 14.92; O106 7.86 -0.01 14.16; O107 7.51 3.93 14.06; O108 7.46 -3.90 14.07; Cl109 7.87 1.92 16.14; Cl111 9.91 -0.21 17.90; Cl113 7.97 -1.92 16.11; Cl115 11.14 1.87 15.65", "saddle 1": "O79 7.57 1.99 11.70; O81 7.51 -2.07 11.68; O85 5.72 1.89 13.32; O87 5.72 -1.81 13.32; O88 9.49 2.16 13.18; O90 9.36 -2.06 13.19; Ti91 9.65 0.09 16.04; Ti93 11.28 -1.99 13.65; Ti97 7.56 2.18 13.56; Ti99 7.54 -2.30 13.68; O100 10.75 -0.73 14.84; O106 7.94 0.46 14.41; O107 7.53 3.87 14.21; O108 7.47 -3.98 14.08; Cl109 8.21 1.60 17.04; Cl111 10.49 -0.73 17.88; Cl113 7.98 -1.82 16.03; Cl115 11.18 1.93 15.71", "saddle 2": "O79 7.56 2.07 11.69; O81 7.51 -2.18 11.64; O85 5.74 1.85 13.32; O87 5.75 -1.77 13.29; O88 9.40 1.62 13.23; O90 9.32 -1.90 13.21; Ti91 8.96 0.31 16.54; Ti93 11.28 -1.75 13.62; Ti97 7.56 2.19 13.59; Ti99 7.53 -2.35 13.59; O100 11.03 -0.22 14.35; O106 7.64 0.91 15.10; O107 7.63 3.86 14.17; O108 7.48 -4.02 14.09; Cl109 7.71 0.75 18.26; Cl111 10.52 -0.96 17.42; Cl113 7.73 -1.76 15.96; Cl115 10.07 2.22 16.31", "saddle 3": "O79 7.55 2.01 11.74; O81 7.52 -2.14 11.66; O85 5.72 1.86 13.35; O87 5.67 -1.83 13.20; O88 9.40 1.58 13.28; O90 9.34 -1.80 13.24; Ti91 7.52 -0.28 16.45; Ti93 11.30 -1.72 13.59; Ti97 7.55 2.14 13.64; Ti99 7.53 -2.20 13.56; O100 11.32 -0.13 14.21; O106 7.26 -0.15 14.44; O107 7.62 3.88 13.97; O108 7.57 -3.88 14.06; Cl109 6.66 0.14 18.43; Cl111 9.51 -1.09 16.73; Cl113 6.29 -2.18 16.20; Cl115 7.90 2.01 16.16", "the path's end": "O79 7.55 2.07 11.73; O81 7.52 -2.14 11.64; O85 5.75 1.81 13.37; O87 5.67 -1.92 13.21; O88 9.35 1.56 13.30; O90 9.36 -1.86 13.20; Ti91 7.43 -0.47 16.62; Ti93 11.31 -1.73 13.60; Ti97 7.54 2.22 13.63; Ti99 7.55 -2.21 13.55; O100 11.28 -0.16 14.24; O106 7.23 -0.49 14.58; O107 7.62 3.92 14.04; O108 7.50 -3.88 14.17; Cl109 7.76 0.03 18.74; Cl111 9.00 -1.99 16.38; Cl113 5.45 -1.41 16.79; Cl115 7.65 1.83 16.13"}, "notes_on_the_results": {"doubts": ["By the surface after the step, O88–H116 parted too. The equation doesn't show that, and the energies include it."]}, "run_times": ["search for the lowest product with the learned potential PET-MAD and D3(BJ), 7 runs (110 to 116 atoms): 469 to 859 s each on 16 vCPUs (AMD EPYC, Intel Xeon).", "r²SCAN+rVV10 relaxation, with the learned potential PET-MAD choosing the steps, 20 runs (108 to 116 atoms): 81 to 305 s each on 16 vCPUs (AMD EPYC, Intel Xeon).", "r²SCAN+rVV10 single point, with a search for lower electronic states, 28 runs (108 to 116 atoms): 215 to 1,193 s each on 16 vCPUs (AMD EPYC, AMD EPYC 9755, Intel Xeon, Intel Xeon 6975P-C).", "r²SCAN+rVV10 relaxation of a molecule in the DFT code, with the learned potential PET-MAD choosing the steps, 3 runs (2 to 5 atoms): 11 to 21 s each on 8 vCPUs (AMD EPYC).", "r²SCAN+rVV10 single point of a molecule in the DFT code, with a search for lower electronic states, 3 runs (2 to 5 atoms): 15 to 47 s each on 8 vCPUs (AMD EPYC, Intel Xeon).", "relaxations with the learned potential PET-MAD and D3(BJ) (116 atoms): 437 s on 8 vCPUs (AMD EPYC).", "search for the step's paths with the learned potential PET-MAD and D3(BJ) (116 atoms): 7,136 s on 16 vCPUs (AMD EPYC).", "starts for a second search with the learned potential PET-MAD and D3(BJ) (116 atoms): 511 s on 8 vCPUs (AMD EPYC).", "searches for saddles and their ends with a learned potential, and not DFT (116 atoms): 103 s on one shared H100.", "single points on a second search's paths with the learned potential PET-MAD and D3(BJ) (116 atoms): 208 s on 4 vCPUs (Intel Xeon).", "r²SCAN+rVV10 search for saddles and their ends in the DFT code, with the learned potential PET-MAD choosing the steps (116 atoms): 7,589 s on 16 vCPUs (Intel Xeon).", "first guesses at the step's saddles with the learned potential PET-MAD and D3(BJ) (116 atoms): 543 s on 16 vCPUs (AMD EPYC).", "relaxations with a learned potential, and not DFT (111 atoms): 13 s on one shared H100.", "checks of the proposed structures with the learned potential PET-MAD and D3(BJ) (116 atoms): 69 s on 8 vCPUs (Intel Xeon).", "rev-vdW-DF2 single point of a molecule in the DFT code, with a search for lower electronic states (5 atoms): 15 s on 8 vCPUs (AMD EPYC).", "RPBE single point of a molecule in the DFT code, with a search for lower electronic states (5 atoms): 8 s on 8 vCPUs (AMD EPYC).", "HSE06-D3(BJ) single point of a molecule in the DFT code, with a search for lower electronic states (5 atoms): 16 s on 8 vCPUs (AMD EPYC).", "ωB97M-V single point of a molecule in the DFT code, with a search for lower electronic states (5 atoms): 37 s on 8 vCPUs (AMD EPYC).", "rev-vdW-DF2 single point, with a search for lower electronic states (116 atoms): 182 s on 16 vCPUs (Intel Xeon).", "RPBE single point, with a search for lower electronic states (116 atoms): 116 s on 16 vCPUs (AMD EPYC).", "HSE06-D3(BJ) single point, with a search for lower electronic states (116 atoms): 32 s on one H100.", "ωB97M-V single point, with a search for lower electronic states (116 atoms): 78 s on one H100.", "rev-vdW-DF2 single points on 5 structures in the DFT code, with a search for lower electronic states (116 atoms): 575 s on 16 vCPUs (AMD EPYC).", "RPBE single points on 5 structures in the DFT code, with a search for lower electronic states (116 atoms): 673 s on 16 vCPUs (AMD EPYC).", "HSE06-D3(BJ) single points on 5 structures in the DFT code, with a search for lower electronic states (116 atoms): 150 s on one H100.", "ωB97M-V single points on 5 structures in the DFT code, with a search for lower electronic states (116 atoms): 417 s on one H100.", "r²SCAN+rVV10 force constants by finite differences in the DFT code, 6 runs (111 to 116 atoms): 1,523 to 3,683 s each on 16 vCPUs (AMD EPYC, Intel Xeon).", "r²SCAN+rVV10 force constants by finite differences in the DFT code (5 atoms): 78 s on 8 vCPUs (AMD EPYC)."]}